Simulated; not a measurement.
{"formula": "Sr2Pd3Si5", "space_group": "Ibam", "property": "optical response and colour of a metal", "method": {"name": "r²SCAN", "program": "dft", "known_error": "In our tests on 21 metals, its reflectance near 633 nm missed the measured one by 4 percentage points in the median, but by 19 to 28 in copper, TiN and AuAl₂, and in an earlier test by 38 in VN."}, "notes": ["The spectrum is that of independent particles, without local fields or spin–orbit coupling. The free electrons' damping isn't calculated, but taken as 0.1 eV. The transitions between bands are smeared by 0.1 eV, and their lifetimes, which would smooth peaks and dips, are left out.", "A reflectance is a flat surface's at normal incidence, and the colour is that of its mirror reflection in daylight. They and ε are means over polarisations. The film is free-standing and has that mean ε, and the sunlight is AM1.5G. The sphere is far smaller than the wavelength, and a value for a range is a mean over photon energy.", "The lowest plasmon is taken as the first energy at which ε₁ rises through zero with an ε₂ under 2, or under 5 if that zero is sharp. The strongest peak of energy loss can lie far higher. Over 8 eV ε₁ often grazes zero, so the plasmon can be many eV wide, and another zero could have counted. Its energy hasn't been tested against measurement."], "values": {"unscreened_plasma_energy_of_free_electrons_eV": 3.49, "least_unscreened_plasma_energy_over_polarisations_eV": 2.94, "polarisation_of_plasmon_and_onset": "along c", "lowest_plasmon_eV": 15.03, "interband_onset_eV": null, "reflectance_percent": {"450 nm": 41, "550 nm": 49, "633 nm": 55, "650 nm": 56}, "permittivity_at_633_nm": {"ε1": -4.8, "ε2": 13}, "interband_ε2": {"0.5 eV": 98, "0.75 eV": 52, "1 eV": 30, "1.25 eV": 22, "1.5 eV": 19, "2 eV": 13, "3 eV": 9.0, "5 eV": 7.5}, "plasmonic_quality_−ε1/ε2_at_633_nm": 0.36, "colour_CIELAB": {"L*": 76, "a*": 2, "b*": 9, "C*": 9}, "sunlight_absorbed_by_an_opaque_piece_percent": 40, "daylight_through_a_10_nm_film_percent": 37, "width_of_hyperbolic_range_eV": 0.0, "absorption_of_a_small_sphere_in_water_um2_per_um3": {"400 to 700 nm": 23, "700 to 1350 nm": 6.5}, "mean_interband_ε2_from_800_to_2500_nm": 38}, "structure": {"cell": {"a": 10.188, "b": 12.058, "c": 5.945}, "sites": [["Sr", "8j", 0.2369, 0.3722, 0], ["Pd", "4a", 0, 0, 0.25], ["Pd", "8j", 0.1116, 0.6353, 0], ["Si", "4b", 0.5, 0, 0.25], ["Si", "8g", 0, 0.2294, 0.25], ["Si", "8j", 0.1428, 0.1159, 0]], "relaxed_in": "r²SCAN", "starting_structure": "a calculated one from the Alexandria database"}, "ground_state": {"method": "r²SCAN", "program": "dft", "energy_above_hull_meV_per_atom": 0, "magnetic_order": "none"}, "notes_on_the_results": {"notes": ["The free electrons' plasma energy is 3.49 eV (2.9 along a, 3.7 along b and 3.8 along c). The plasmon is given for light polarised along c, where the crystal conducts best. That polarisation's ε₁ first rises through zero at 5.54 eV, but with an ε₂ of 5.2 that is too damped to count as a plasmon. The lowest zero that is sharp, or has little loss, is the plasmon at 15.03 eV.", "For light polarised along c, the ε₂ of the transitions between bands is already over 1 at 0.3 eV, the lowest energy that is looked at, so no onset is given. A clear window, in which it stays under 1 just above the plasmon, is looked for only where the plasmon lies under 5 eV.", "At 633 nm, by axis, ε is −2.2 + 11i along a, −7.0 + 13i along b and −5.2 + 16i along c. Depending on the polarisation, it reflects 48% along a, 60% along b and 57% along c, a contrast of 12 points.", "The absorption of a small sphere of it in water has no strong, clear peak between 0.5 and 5 eV, but rises to 62 μm² per μm³ by 5 eV. The sphere's plasmon needs ε₁ near −3.5 and a small ε₂.", "From 2.18 eV to 5.31 eV, ε₁ is negative for one polarisation and positive for another, and that is the widest of several such stretches. But to count as hyperbolic it has to be larger in size than ε₂ in both, and no such range is 0.05 eV wide. Within that stretch it comes nearest at 2.65 eV, where ε is 3.3 + 8.9i along a, −1.8 + 8.3i along b and −3.5 + 9.5i along c."]}, "run_times": {"this_property": ["r²SCAN single point with independent-particle optics (20 atoms, 192 k-points, 96-point k-mesh for the optics, 252 bands, k·p interpolation between the k-points): 66 s on 16 vCPUs (AMD EPYC)."]}}